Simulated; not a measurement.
{"formula": "MnPa2S6", "space_group": "Pnnm", "property": "band gap", "method": {"name": "HSE06, without phonons or spin–orbit coupling, but for the values that name the coupling", "program": "dft", "known_error": "In our tests on eight chalcogenides of divalent manganese, HSE06 missed the measured gap by 0.3 eV on average, and was about 1 eV too narrow in the one oxide."}, "notes": ["HSE06's band edges were sought on its k-mesh, at points where the ground state's bands lie at or near their edges, and where its own levels pointed to a narrower gap. So a place that symmetry doesn't fix is usually taken from those bands, and is only rough.", "That is with the moments along c, and is only an estimate, since a magnet's band edges may be other states in the two methods.", "Coordinates of k are in the reciprocal axes of the conventional cell.", "The remaining notes are on the crystal's structure and ground state.", "Few compounds of Pa have been made, so a missing competing phase is likelier than usual.", "r²SCAN+rVV10 can choose the wrong magnetic order, or give one to a crystal that really has none."], "structure": {"cell": {"a": 6.104, "b": 6.395, "c": 11.353}, "sites": [["Mn", "2a", 0, 0, 0], ["Pa", "4f", 0, 0.5, 0.1774], ["S", "4g", 0.2226, 0.3339, 0], ["S", "8h", 0.2478, 0.8361, 0.1582]], "relaxed_in": "r²SCAN+rVV10", "starting_structure": "a calculated one from the Alexandria database"}, "values": {"band_gap_eV": 1.96, "gap_type": "direct", "valence_top_at": "near k = (0.08, 0.13, 0.44)", "conduction_bottom_at": "near k = (0.08, 0.13, 0.44)", "least_direct_gap_eV": 1.96, "band_gap_with_spin_orbit_eV": 1.82}, "ground_state": {"method": "r²SCAN+rVV10", "program": "dft", "energy_above_hull_meV_per_atom": 71, "band_gap_eV": 1.08, "band_gap_with_spin_orbit_eV": 0.94, "magnetic_order": "antiferromagnetic"}, "notes_on_the_results": {"notes": ["The gap with spin–orbit coupling is HSE06's, less the 0.14 eV that the coupling takes from the gap in r²SCAN+rVV10 on this structure."]}, "run_times": {"this_property": ["HSE06 single point with band energies (18 atoms, 18 k-points, bands at 9 k-points, spin-polarised): 13 min on 16 vCPUs (Intel Xeon)."]}}